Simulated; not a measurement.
{"formula": "In3AlO6", "space_group": "R-3", "property": "point defect", "of": {"defect": "N on O's site", "site": ["O", "18f", 0.0246, 0.1979, 0.4031]}, "method": {"name": "HSE06 supercell at one k-point, with the atoms held where r²SCAN left them after a search in PBEsol, and corrected for its size", "program": "VASP 6.6.1, with our DFT code for the band gap and the permittivities, and pydefect 0.10.1 for the correction"}, "notes": ["The remaining notes are on the crystal's structure and ground state.", "The gap of an oxide of Zn, Cd, In or tetravalent Sn in r²SCAN is often half the real one."], "caution": "Some of these results are doubtful; see the notes after them.", "values": {"host_band_gap_eV": 3.34, "stable_charges": [3, 0, -1], "further_charges_may_be_stable": true, "transition_levels": [{"charges": "+3/0", "above_valence_band_eV": 1.24, "below_conduction_band_eV": 2.09}, {"charges": "0/-1", "above_valence_band_eV": 1.98, "below_conduction_band_eV": 1.35}]}, "structure": {"cell": {"a": 8.851, "c": 10.459}, "sites": [["In", "18f", 0.0422, 0.267, 0.2066], ["Al", "3a", 0, 0, 0], ["Al", "3b", 0, 0, 0.5], ["O", "18f", 0.0246, 0.1979, 0.4031], ["O", "18f", 0.0265, 0.1829, 0.8877]], "relaxed_in": "r²SCAN", "starting_structure": "a calculated one from the Alexandria database"}, "ground_state": {"method": "r²SCAN", "program": "our DFT code", "energy_above_hull_meV_per_atom": 25, "magnetic_order": "none"}, "notes_on_the_results": {"notes": ["Charges from +3 to −1 were calculated, in a supercell of 80 atoms whose images lie 10.5 Å apart. There, at one mean-value k-point, away from Γ, VASP relaxed 18 defect structures with PBEsol, and then, with r²SCAN, the best at each charge that the defect held. A relaxation stops, often at its first step in the second functional, once it is predicted to gain under 4 meV more in the first or 8 meV in the second, and that gain is counted. One that runs out of steps may have up to 50 meV left. The size correction (after Kumagai and Oba) uses a static permittivity of 10.0 to 11.1 by axis. Of two sites it is on the one that is lowest at a charge of −1, by 0.02 eV in PBEsol. Its other charges were started only there, and on another site its levels may differ.", "VASP then ran HSE06 on five of the defect's structures and on the perfect cell, with the atoms held. Those are the states that were stable in r²SCAN or might become so, and the hybrid hasn't tested any other charge. The valence-band top is the perfect cell's highest level, moved by r²SCAN's step from its k-point to the true top, and the gap of 3.3 eV is HSE06's by our DFT code.", "As the Fermi level rises through the gap, the defect's charge goes from +3 to 0, then −1. (+3/0) lies 1.24 eV above the valence-band top and 2.09 eV below the conduction-band bottom. It takes more than one electron at once (negative U), and there the charge +2 lies 1.38 eV higher and +1 lies 0.18 eV higher. (0/−1) lies 1.98 eV above the valence-band top and 1.35 eV below the conduction-band bottom.", "Counting from the valence-band top, the study from r²SCAN's energies, in the same gap, has (+3/+1) at 1.04 eV; (+1/0) at 1.20 eV; (0/−1) at 2.10 eV.", "At a charge of −1, it has 1 Al at 1.93 Å and 3 In at 2.08 to 2.16 Å, where O had 1 Al at 1.94 Å and 3 In at 2.13 to 2.26 Å. At a charge of 0, with one unpaired electron and 67% of the atoms' spin on one N, it has 1 Al at 1.96 Å and 3 In at 2.14 to 2.33 Å, where O had 1 Al at 1.94 Å and 3 In at 2.13 to 2.26 Å. At a charge of +3, it has 2 O at 1.48 Å, 1 Al at 1.87 Å and 1 In at 2.19 Å, where O had 1 Al at 1.94 Å and 3 In at 2.13 to 2.26 Å (of which 2 In are now 2.78 to 3.85 Å away), and lies 1.4 Å off the site.", "At a charge of +3, HSE06 leaves a force of 0.8 eV/Å, net of any in the perfect cell, on an atom, so that state might gain up to some tenths of an eV by relaxing.", "No charge more positive than +3 was calculated, though it may reach one, so a level may be missing. Only the nearest neighbours are listed, so longer bonds may be left out.", "HSE06 often makes so wide a gap too narrow, by a few tenths of an eV or, in the widest, by over 2 eV, so levels may lie further from one edge or both than is given, and one just inside the true gap may be missed."], "on_the_method": {"known_error": "Only two deep acceptors' levels were checked, which were 0.06 and 0.13 eV deeper than measured."}}, "run_times": {"this_property": ["Our DFT code, r²SCAN single point (20 atoms, 54 k-points): 8 s on 4 vCPUs (AMD EPYC).", "Our DFT code, HSE06 single point with band energies (20 atoms, 54 k-points, bands at 2 k-points): 81 s on 16 vCPUs (AMD EPYC).", "Our DFT code, r²SCAN single point with band energies (20 atoms, 81 k-points, bands at 4 k-points): 9 s on 4 vCPUs (AMD EPYC).", "Our DFT code, r²SCAN DFPT Γ-point phonons, permittivity and Born charges with their ground state (20 atoms, 81 k-points, further k-points of its own for the field's response): 68 s on 16 vCPUs (AMD EPYC).", "pydefect, finite-size charge corrections, 24 runs: 2 to 3 s each on 4 vCPUs, summing to 53 s.", "Its runs, timed or not, include those on the perfect crystal, and the semilocal search for the defect's structures."]}}